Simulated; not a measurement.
{"formula": "Pr2Ni2Cd", "space_group": "P4/mbm", "property": "surface energy and work function", "of": {"face": "(1 1 0)", "termination": "half a plane of Cd, with Pr at 0.76 Å beneath it as cut"}, "method": {"name": "r²SCAN on a slab", "program": "our DFT code", "known_error": "In our r²SCAN tests, work functions were 0.2 eV too low on average and up to 0.7 (37 faces of 16 crystals), and five elements' mean surface energies within 21% of measurement; compounds' are untested."}, "notes": ["The slab has no spin, so any moment that Ni would take up at the face is left out.", "The surface stress is rough: in our test on one face of a metal, it went from 0.8 to 1.9 N/m with the mesh and the thickness.", "The cut leaves half of one plane on each side, and a face that ends in a whole plane can have very different values.", "The cut breaks 19.5 Pr–Cd (3.37 Å), 9.8 Ni–Cd (3.03 Å), 9.8 Pr–Ni (2.93 Å) and 9.8 Pr–Pr (3.92 Å) bonds per nm², for the two new faces together.", "The slab is bare and stoichiometric. A learned potential (PET-OMat) chose its cut and starting positions, from which r²SCAN relaxed it. A reconstruction may have been missed, and no other thickness was tried.", "The remaining notes are on the crystal's structure and ground state.", "A real form can lie above another if it is made at high pressure or temperature. DFT can also misrank two forms, as r²SCAN puts rutile above anatase, and hcp Co above bcc.", "Pr is calculated as trivalent, with its 4f electrons held in the core, so their moment and levels are left out. Its PAW file is pslibrary's, regenerated with an added f projector that was set by agreement with VASP."], "values": {"surface_energy_J_per_m2": 1.16, "work_function_eV": 3.27, "tensile_surface_stress_averaged_over_directions_N_per_m": 0.4, "outer_atoms_move_out_from_slab_middle_A": {"Cd": -0.27}}, "structure": {"cell": {"a": 7.536, "c": 3.847}, "sites": [["Pr", "4g", 0.1791, 0.6791, 0], ["Ni", "4h", 0.3863, 0.8863, 0.5], ["Cd", "2b", 0, 0, 0.5]], "relaxed_in": "r²SCAN", "starting_structure": "a measured one from the Crystallography Open Database", "slab": {"atoms": 30, "thickness_A": 16.0, "surface_cell": {"a": 3.85, "b": 10.66, "gamma": 90.0}}}, "ground_state": {"method": "r²SCAN", "program": "our DFT code", "energy_above_hull_meV_per_atom": 22, "magnetic_order_without_4f_moments": "none"}, "notes_on_the_results": {"notes": ["Another cut of this face gives 1.15 J/m², as the mean of its two sides.", "The remaining notes are on the crystal's structure and ground state.", "The crystal lies 22 meV per atom above another structure of this formula, one built by analogy with a form of La₂Ni₂Cd, in space group Cmmm."]}, "run_times": {"this_property": ["The learned potential PET-OMat, first guess at the structure, which DFT may not use (10 atoms): 10 s on 4 vCPUs (AMD EPYC).", "The learned potential PET-OMat, screening and relaxations of candidate slabs, 3 runs (at most 112 atoms): from 43 s (1 face) to 2.9 min (11 faces) on 16 vCPUs (AMD EPYC), summing to 4.5 min.", "Our DFT code, r²SCAN relaxation in a fixed cell, 5 runs (cell with vacuum): from 67 s (20 atoms, 50 k-points, 4 steps) to 2.2 min (30 atoms, 40 k-points, 5 steps) on 16 vCPUs, summing to 8.2 min.", "Our DFT code, r²SCAN single point, 9 runs: from 17 s (10 atoms, 1,080 k-points) to 2.3 min (30 atoms, 90 k-points, cell with vacuum) on 16 vCPUs, summing to 12 min.", "Together these used 6.6 vCPU-hours.", "These runs were for 5 cuts of its faces together."]}}